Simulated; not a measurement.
{"formula": "Ge3As2Te6", "space_group": "R-3m", "property": "electric field gradients and quadrupole couplings", "method": {"name": "r²SCAN+rVV10", "program": "dft", "known_error": "In our tests on 74 crystals, 83 quadrupole couplings of various elements lay typically 10% from the measured ones, and within 25% four times in five, though small ones can be far off."}, "notes": ["The gradients are for atoms at rest. Vzz is the tensor's principal value of largest size. A coupling is the size of eQVzz/h, for the isotope's tabulated quadrupole moment Q (Stone, IAEA, INDC(NDS)-0833, 2021). A site's number counts its element's sites in the structure's order.", "Spin–orbit coupling is left out, which can move the gradients at and beside Te. In our tests it moved some heavy elements' by next to nothing, and Bi's in Bi₂Se₃ by over half.", "The remaining notes are on the crystal's structure and ground state.", "The ground state's two gaps alone don't show whether spin–orbit coupling has inverted the bands.", "With spin–orbit coupling a gap in r²SCAN+rVV10 is usually too narrow, unless the bands are inverted, so it needn't be nearer the real one than the gap without."], "caution": "The crystal's structure or ground state is in some doubt; see the notes after the results.", "structure": {"cell": {"a": 4.131, "c": 60.533}, "sites": [["Ge", "3a", 0, 0, 0], ["Ge", "6c", 0, 0, 0.2755], ["As", "6c", 0, 0, 0.4498], ["Te", "6c", 0, 0, 0.0859], ["Te", "6c", 0, 0, 0.1916], ["Te", "6c", 0, 0, 0.362]], "relaxed_in": "r²SCAN+rVV10", "starting_structure": "a calculated one from the Materials Project"}, "values": {"sites": {"Ge1": {"Vzz_1e21_V_per_m2": 0.35, "asymmetry": 0.0, "isotope": "73Ge", "quadrupole_coupling_size_MHz": 1.68, "highest_NQR_line_MHz": 0.28}, "Ge2": {"Vzz_1e21_V_per_m2": 0.47, "asymmetry": 0.0, "isotope": "73Ge", "quadrupole_coupling_size_MHz": 2.24, "highest_NQR_line_MHz": 0.373}, "As": {"Vzz_1e21_V_per_m2": -0.73, "asymmetry": 0.0, "Vzz_axis": "along c", "isotope": "75As", "quadrupole_coupling_size_MHz": 5.52, "highest_NQR_line_MHz": 2.76}, "Te1": {"Vzz_1e21_V_per_m2": 5.2, "asymmetry": 0.0}, "Te2": {"Vzz_1e21_V_per_m2": -11.4, "asymmetry": 0.0}, "Te3": {"Vzz_1e21_V_per_m2": 3.55, "asymmetry": 0.0}}}, "ground_state": {"method": "r²SCAN+rVV10", "program": "dft", "energy_above_hull_meV_per_atom": 33, "magnetic_order": "none"}, "notes_on_the_results": {"notes": ["By Löwdin's projections, As's p orbital along the axis of Vzz holds 1.01 electrons, and the two across it 1.00 each on average. These counts move charge from anions to cations, so they compare only between sites with like neighbours, and to about 0.03 electron. So small an imbalance says little about the gradient.", "The remaining notes are on the crystal's structure and ground state.", "In r²SCAN+rVV10, a gap as narrow as this crystal's is often half the real one, or less."]}, "run_times": {"this_property": ["r²SCAN+rVV10 single point with electric field gradients (11 atoms, 169 k-points): 14 s on 4 vCPUs (AMD EPYC).", "r²SCAN+rVV10 single point (11 atoms, 169 k-points): 26 s on 4 vCPUs (AMD EPYC).", "Together these used 2.7 vCPU-minutes."]}}